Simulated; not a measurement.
{"formula": "NH4NaNi3(P2O7)2·2H2O", "space_group": "C2/c", "property": "a calculation that gave no result", "of": {"calculation": "magnetocrystalline anisotropy", "settings": {"functional": "r2SCAN", "self-consistent": false}}, "method": {"name": "magnetocrystalline anisotropy, for the crystal as relaxed in r²SCAN+U (U = 2.4 eV on Ni)", "program": "dft"}, "notes": ["The remaining notes are on the crystal's structure and ground state.", "In our tests on oxides of divalent Mn or Ni, the gap in r²SCAN with a U was mostly too narrow, by up to 1.8 eV.", "r²SCAN+U can choose the wrong magnetic order, or give one to a crystal that really has none."], "caution": "The crystal's structure or ground state is in some doubt; see the notes after the results.", "structure": {"cell": {"a": 19.021, "b": 7.99, "c": 9.135, "beta": 108.12}, "sites": [["Na", "4e", 0, 0.5397, 0.25], ["Ni", "4c", 0.25, 0.25, 0], ["Ni", "8f", 0.1849, 0.3882, 0.4338], ["P", "8f", 0.1007, 0.3155, 0.0888], ["P", "8f", 0.1995, 0.047, 0.2429], ["O", "8f", 0.0253, 0.304, 0.9685], ["O", "8f", 0.1004, 0.4107, 0.232], ["O", "8f", 0.1147, 0.2553, 0.5185], ["O", "8f", 0.1194, 0.1215, 0.1421], ["O", "8f", 0.1608, 0.3761, 0.0223], ["O", "8f", 0.1827, 0.1221, 0.7979], ["O", "8f", 0.2301, 0.1734, 0.3714], ["O", "8f", 0.2447, 0.0438, 0.1314], ["N", "4e", 0, 0.957, 0.25], ["H", "8f", 0.015, 0.1204, 0.8462], ["H", "8f", 0.044, 0.0293, 0.2473], ["H", "8f", 0.0645, 0.2888, 0.5137], ["H", "8f", 0.1401, 0.225, 0.6268]], "relaxed_in": "r²SCAN+U (U = 2.4 eV on Ni)", "starting_structure": "a measured one from the Crystallography Open Database"}, "ground_state": {"method": "r²SCAN+U", "program": "dft", "energy_above_hull_meV_per_atom": 0, "magnetic_order": "antiferromagnetic", "kind_of_order_is_decided_in_this_method": false}, "notes_on_the_results": {"notes": ["The anisotropy is not settled, since the spins' response to spin–orbit coupling comes out unstable. An unstable response may be the method's fault, or the calculated collinear order may be no minimum.", "The remaining notes are on the crystal's structure and ground state.", "The magnetic order is undecided, since the lowest states are too close to rank with confidence.", "The gap depends on the order: in r²SCAN+U and on the same k-points, another state, with a net moment of 6.0 μB per formula unit, has a gap that is 0.06 eV narrower."]}, "run_times": {"this_calculation": ["r²SCAN single point with force-theorem magnetic anisotropy, stopped by an error, 3 runs (66 atoms, 16 k-points, spin-polarised): 2.8 to 5.8 min each on 16 vCPUs (AMD EPYC), summing to 11 min."]}}